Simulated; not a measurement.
{"formula": "Sr2Pd12Ge7", "space_group": "P-6", "property": "band gap", "method": {"name": "HSE06, without phonons or spin–orbit coupling", "program": "dft", "known_error": "In our tests HSE06 closed several narrow gaps, of up to 0.3 eV, and an optical one of 0.75 eV. A zero can also be false where the real crystal has a lower symmetry."}, "structure": {"cell": {"a": 10.243, "c": 3.927}, "sites": [["Sr", "1a", 0, 0, 0], ["Sr", "1d", "1/3", "2/3", 0.5], ["Pd", "3j", 0.1055, 0.3917, 0], ["Pd", "3j", 0.3946, 0.214, 0], ["Pd", "3k", 0.0474, 0.7664, 0.5], ["Pd", "3k", 0.5358, 0.104, 0.5], ["Ge", "1e", "2/3", "1/3", 0], ["Ge", "3j", 0.0681, 0.6171, 0], ["Ge", "3k", 0.2641, 0.0412, 0.5]], "relaxed_in": "r²SCAN", "starting_structure": "a calculated one from the Alexandria database"}, "values": {"band_gap_eV": 0.0}, "ground_state": {"method": "r²SCAN", "program": "dft", "energy_above_hull_meV_per_atom": 8, "band_gap_eV": 0.0, "magnetic_order": "none"}, "run_times": {"this_property": ["HSE06 single point with band energies (21 atoms, 63 k-points, bands at 11 k-points): 2.1 min on 32 vCPUs (Intel Xeon)."]}}